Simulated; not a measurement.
{"material": "amorphous SiO₂/largely crystalline HfO₂ with an oxide layer of 50% B and 50% Ba, at 10.9×10¹⁴ cations/cm²", "family": "thinner and thicker dipole layers between amorphous silica and largely crystalline hafnia", "design": {"dopant": "B", "codopant": "Ba", "share": 50, "cations": 12}, "added_cations_1e14_per_cm2": {"B": 5.44, "Ba": 5.44}, "method": "Learned potentials made this structure. NEP89 quenched the two films, and PET-MAD relaxed them, and then, with every mass set to 25 u, melted the middle of the stack at 5000 K, held it at 3200 K for 4.5 ps, cooled it to 1400 K in 9 ps and then to 100 K, and relaxed it. r²SCAN at 500 eV (PAW, Γ point, dipole correction) then relaxed it for up to 12 steps, towards 0.12 eV/Å. Atoms tagged 0 stayed where the potentials put them, and those tagged 2 moved as one body. The undoped stacks' and crystalline oxides' values were calculated beforehand in the DFT code, with the same PAW files. A threshold shift is the vacuum step of a blank, which is the same stack with a layer of HfO₂, less this stack's. The blank's layer has as many cations as this one. What HSE06 adds to the blank is taken from a blank with eight. No cell was tested for whether bonds still join the silica to the hafnia.", "check_against_measurements": "At this dose the method failed its check. With La, Al and Y, mean shifts from the blank were 0.37 V off, where predicting no shift gives 0.29, though the three came out in the measured order. From the stack with no layer, which wasn't the check's zero, they were 0.20 V off. The measured values were interpolated or scaled from other doses, and the other elements and quantities are unchecked at this one. No measured shift was compared for B. No measured shift was compared for Ba.", "limits": "There is no silicon channel, gate metal or fixed charge, and the layer was put at the interface by hand. The potentials have no explicit long-range electrostatics. PET-MAD's energies favour large dipoles more than r²SCAN's do, so it probably exaggerates differences between layers. The slab's free faces can set its gap. The melt's height is fixed by an assumed volume for each oxide, which the added thickness mostly repeats.", "note": "This is one small glass. Its step scatters from glass to glass by 0.6 to 1.2 V, depending on the layer, so only the mean of many is a prediction. A state's shares are as the DFT code divides it among the atoms, and another division would give other shares.", "zero_of_the_shifts": "The blank only adds HfO₂ to HfO₂, which should shift nothing, yet its vacuum step lies 0.41 ± 0.05 V from that of the stack with no layer, for an unknown cause. So the zero of these shifts is unsure by about that much, and those from the blank were mostly more negative than the measured ones.", "threshold_shift_of_all_cells_V": {"mean": -1.171, "standard_error": 0.091, "cells": 126, "mean_from_the_stack_with_no_layer": -0.758}, "r2SCAN": {"vacuum_step_hafnia_less_silica_eV": -0.573, "slab_gap_eV": 3.877, "highest_filled_state_shares": {"O": 0.94, "Si": 0.0, "Hf": 0.02, "Ba": 0.03, "B": 0.02}, "lowest_empty_state_shares": {"O": 0.64, "Si": 0.3, "Hf": 0.0, "Ba": 0.05, "B": 0.01}, "threshold_shift_V": -0.572, "largest_force_left_eV_per_angstrom": 0.105, "dopants": {"B": {"effective_coordination_number": 3.05, "oxygen_bond_angstrom": 1.395, "share_of_its_oxygens_on_Si": 0.11, "share_of_its_oxygens_on_Hf": 0.56}, "Ba": {"effective_coordination_number": 6.0, "oxygen_bond_angstrom": 2.752, "share_of_its_oxygens_on_Si": 0.27, "share_of_its_oxygens_on_Hf": 0.53}}, "Si_O_Si_bridges": 46, "oxygens_on_one_Si": 4, "O_O_bonds": 0}, "structure_from_the_learned_potentials": {"cell_angstrom": [10.5, 10.5, 30.0], "elements": "O Si Si O O Si Si O O Si O O Si O O O O O Si O O O O O O O O O Si O O Si O O O Si Si O O O Si O O O Si O O Si O O Si Si Si O Si O O O O Si O O Si Si Si O Si Si O O O O O O Hf O Hf Hf O O O O Hf Hf O Hf O O O O O O Hf Hf O O Hf Hf O O Hf O O Hf Hf O O O O Hf Hf O O Hf O O Hf O O O O O Hf O O Hf O Hf O Hf O O O O Hf O O O Hf O O O O Hf Ba B Ba Ba O O Ba O O O B B O Ba O O O O O B O B Ba O O O B", "tags": "011101000001011010001111010101010000000011110111101000111001010111011001112211222121221112221211221122122221111211211122121212111222221211221121111111111111111111111111111", "positions_angstrom": [[0.079, 10.281, 7.434], [6.75, 2.188, 12.895], [7.066, 5.752, 10.557], [1.063, 3.589, 9.553], [1.404, 2.57, 7.23], [6.744, 3.254, 8.904], [5.028, 10.358, 6.798], [2.867, 2.865, 5.12], [10.083, 4.404, 7.454], [9.795, 4.608, 5.842], [2.537, 8.238, 8.202], [5.387, 2.512, 9.556], [1.362, 2.436, 5.609], [8.91, 8.556, 11.474], [4.262, 0.325, 10.614], [9.0, 10.304, 5.275], [7.376, 7.167, 9.805], [5.268, 10.115, 8.377], [1.043, 3.939, 8.03], [8.203, 4.44, 5.491], [9.668, 0.814, 9.877], [5.636, 6.079, 11.368], [1.48, 4.657, 11.905], [0.668, 8.825, 10.06], [4.459, 1.349, 6.495], [0.536, 7.197, 12.182], [0.972, 0.906, 5.218], [4.513, 8.179, 10.109], [0.024, 10.211, 5.797], [2.913, 2.556, 11.096], [4.045, 9.175, 6.265], [4.441, 1.928, 10.765], [6.815, 3.069, 7.274], [0.403, 8.743, 5.275], [2.076, 5.134, 7.635], [9.358, 0.05, 8.486], [3.682, 5.298, 7.857], [0.218, 3.483, 5.082], [10.279, 6.094, 5.392], [7.656, 1.917, 5.155], [4.329, 6.646, 10.607], [2.812, 6.028, 15.491], [8.162, 5.285, 11.575], [0.362, 9.824, 12.697], [0.621, 7.326, 6.015], [3.95, 5.571, 9.438], [5.319, 2.175, 12.122], [5.15, 9.652, 9.91], [8.669, 9.152, 8.888], [2.228, 7.192, 5.805], [0.064, 8.734, 11.617], [4.264, 2.882, 5.966], [7.805, 0.562, 6.02], [8.265, 0.832, 7.565], [9.088, 2.059, 10.751], [6.65, 4.81, 9.285], [8.127, 2.795, 9.67], [6.435, 10.212, 6.016], [4.238, 3.925, 7.223], [1.57, 6.216, 11.399], [4.31, 6.599, 7.104], [1.26, 6.396, 9.814], [3.308, 7.849, 6.814], [1.399, 3.255, 11.061], [1.132, 7.758, 8.898], [10.483, 2.552, 11.524], [7.058, 3.302, 5.703], [7.902, 8.62, 10.194], [3.111, 6.642, 11.69], [5.545, 3.432, 5.087], [0.199, 7.421, 7.6], [8.067, 1.766, 12.015], [1.755, 7.339, 20.926], [2.182, 9.053, 19.195], [4.258, 3.794, 23.392], [0.376, 3.796, 24.867], [5.922, 9.151, 20.808], [3.284, 7.347, 19.501], [5.674, 5.548, 22.91], [3.144, 5.543, 23.104], [2.818, 0.292, 24.915], [9.734, 7.442, 20.907], [6.922, 2.042, 24.493], [0.768, 5.537, 20.785], [8.395, 5.544, 23.105], [6.923, 9.042, 24.493], [3.733, 3.351, 17.572], [10.053, 7.517, 17.702], [5.88, 2.877, 15.995], [8.067, 7.292, 24.917], [5.627, 3.796, 24.865], [5.671, 2.046, 22.907], [3.296, 3.694, 19.677], [1.673, 9.041, 24.494], [7.13, 3.786, 21.129], [9.762, 3.693, 21.266], [1.673, 5.542, 24.495], [4.26, 7.294, 23.394], [7.728, 4.783, 16.679], [2.009, 2.076, 19.306], [1.673, 2.043, 24.493], [0.377, 0.296, 24.866], [4.808, 5.233, 19.158], [9.51, 3.793, 23.393], [9.509, 7.295, 23.393], [0.376, 7.298, 24.869], [0.422, 2.047, 22.909], [9.901, 5.272, 19.231], [1.89, 0.287, 21.084], [8.632, 7.017, 19.222], [5.967, 5.557, 20.781], [3.145, 9.042, 23.105], [4.71, 9.159, 19.244], [8.516, 3.727, 19.633], [8.068, 0.292, 24.915], [2.228, 5.494, 19.278], [5.919, 4.308, 17.517], [4.563, 3.871, 21.296], [2.818, 7.29, 24.917], [3.144, 2.045, 23.104], [10.476, 10.255, 18.961], [8.394, 9.044, 23.105], [3.281, 0.366, 19.556], [2.819, 3.792, 24.918], [4.542, 7.198, 21.164], [9.508, 0.294, 23.392], [1.771, 3.788, 21.097], [6.026, 2.016, 20.815], [9.852, 0.294, 21.365], [4.258, 0.294, 23.392], [5.626, 0.298, 24.865], [0.424, 5.548, 22.91], [8.395, 2.045, 23.103], [5.626, 7.297, 24.868], [0.609, 9.232, 20.709], [0.423, 9.047, 22.909], [7.342, 5.404, 19.132], [4.562, 1.983, 19.544], [6.923, 5.542, 24.494], [5.673, 9.046, 22.91], [8.258, 2.802, 15.486], [9.248, 8.62, 15.704], [8.069, 3.792, 24.917], [0.602, 1.949, 20.814], [8.725, 6.391, 13.734], [3.172, 2.15, 16.94], [6.583, 0.411, 17.501], [1.479, 9.146, 16.756], [9.209, 0.716, 17.202], [6.898, 2.783, 18.771], [1.099, 4.745, 16.937], [7.04, 7.454, 20.546], [9.679, 4.689, 15.329], [2.411, 2.415, 15.85], [9.052, 8.22, 16.981], [8.584, 4.11, 15.852], [9.712, 2.043, 19.167], [9.514, 0.561, 14.532], [6.647, 9.608, 10.56], [7.907, 8.35, 17.784], [3.382, 7.244, 17.436], [6.72, 3.569, 13.771], [4.988, 5.724, 16.391], [6.898, 2.681, 15.039], [3.404, 0.851, 17.438], [9.769, 0.801, 18.407], [3.975, 4.03, 14.358], [6.81, 1.308, 14.282], [4.557, 0.252, 21.322], [6.956, 0.289, 20.31], [3.743, 6.355, 16.43]]}, "structure_after_r2SCAN": {"cell_angstrom": [10.5, 10.5, 30.0], "elements": "O Si Si O O Si Si O O Si O O Si O O O O O Si O O O O O O O O O Si O O Si O O O Si Si O O O Si O O O Si O O Si O O Si Si Si O Si O O O O Si O O Si Si Si O Si Si O O O O O O Hf O Hf Hf O O O O Hf Hf O Hf O O O O O O Hf Hf O O Hf Hf O O Hf O O Hf Hf O O O O Hf Hf O O Hf O O Hf O O O O O Hf O O Hf O Hf O Hf O O O O Hf O O O Hf O O O O Hf Ba B Ba Ba O O Ba O O O B B O Ba O O O O O B O B Ba O O O B", "tags": "011101000001011010001111010101010000000011110111101000111001010111011001112211222121221112221211221122122221111211211122121212111222221211221121111111111111111111111111111", "positions_angstrom": [[0.079, 10.281, 7.434], [6.846, 2.063, 12.786], [7.117, 5.74, 10.586], [1.067, 3.572, 9.547], [1.404, 2.57, 7.23], [6.783, 3.259, 8.908], [5.028, 10.358, 6.798], [2.867, 2.865, 5.12], [10.083, 4.404, 7.454], [9.795, 4.608, 5.842], [2.537, 8.238, 8.202], [5.439, 2.483, 9.544], [1.362, 2.436, 5.609], [8.975, 8.645, 11.502], [4.254, 0.285, 10.594], [9.0, 10.304, 5.275], [7.432, 7.174, 9.873], [5.268, 10.115, 8.377], [1.043, 3.939, 8.03], [8.203, 4.44, 5.491], [9.771, 0.847, 9.815], [5.658, 6.039, 11.364], [1.552, 4.646, 11.869], [0.665, 8.804, 10.005], [4.459, 1.349, 6.495], [0.563, 7.186, 12.148], [0.972, 0.906, 5.218], [4.564, 8.142, 10.066], [0.024, 10.211, 5.797], [2.971, 2.555, 11.047], [4.045, 9.175, 6.265], [4.478, 1.884, 10.738], [6.815, 3.069, 7.274], [0.403, 8.743, 5.275], [2.076, 5.134, 7.635], [9.358, 0.05, 8.486], [3.682, 5.298, 7.857], [0.218, 3.483, 5.082], [10.279, 6.094, 5.392], [7.656, 1.917, 5.155], [4.364, 6.624, 10.596], [3.127, 6.096, 15.31], [8.214, 5.272, 11.59], [0.634, 9.84, 12.548], [0.621, 7.326, 6.015], [3.966, 5.547, 9.432], [5.378, 2.077, 12.086], [5.171, 9.63, 9.906], [8.657, 9.173, 8.912], [2.228, 7.192, 5.805], [0.146, 8.727, 11.576], [4.264, 2.882, 5.966], [7.805, 0.562, 6.02], [8.265, 0.832, 7.565], [9.161, 2.06, 10.697], [6.689, 4.812, 9.299], [8.19, 2.811, 9.633], [6.435, 10.212, 6.016], [4.238, 3.925, 7.223], [1.606, 6.207, 11.383], [4.31, 6.599, 7.104], [1.292, 6.375, 9.798], [3.308, 7.849, 6.814], [1.449, 3.241, 11.048], [1.144, 7.73, 8.886], [10.532, 2.54, 11.523], [7.058, 3.302, 5.703], [7.935, 8.637, 10.242], [3.14, 6.659, 11.667], [5.545, 3.432, 5.087], [0.199, 7.421, 7.6], [8.13, 1.613, 11.885], [2.357, 7.465, 20.6], [2.736, 9.178, 18.853], [4.861, 3.923, 23.04], [0.979, 3.926, 24.515], [6.504, 9.281, 20.46], [3.852, 7.481, 19.158], [6.276, 5.678, 22.558], [3.746, 5.673, 22.752], [3.421, 0.422, 24.563], [10.33, 7.567, 20.525], [7.524, 2.172, 24.141], [1.335, 5.685, 20.426], [8.998, 5.673, 22.753], [7.525, 9.171, 24.141], [4.133, 3.478, 17.257], [10.439, 7.636, 17.233], [6.168, 2.923, 15.807], [8.67, 7.421, 24.565], [6.23, 3.926, 24.513], [6.274, 2.176, 22.555], [3.823, 3.827, 19.352], [2.276, 9.17, 24.142], [7.704, 3.92, 20.78], [10.335, 3.811, 20.904], [2.275, 5.672, 24.143], [4.862, 7.423, 23.042], [8.068, 4.905, 16.117], [2.549, 2.197, 18.986], [2.275, 2.172, 24.141], [0.979, 0.426, 24.514], [5.341, 5.367, 18.818], [10.112, 3.923, 23.041], [10.111, 7.424, 23.041], [0.979, 7.427, 24.517], [1.024, 2.177, 22.557], [10.441, 5.402, 18.878], [2.47, 0.416, 20.752], [9.166, 7.146, 18.884], [6.535, 5.688, 20.434], [3.748, 9.172, 22.753], [5.276, 9.288, 18.905], [9.069, 3.852, 19.29], [8.671, 0.422, 24.563], [2.763, 5.631, 18.912], [6.368, 4.433, 17.19], [5.147, 3.99, 20.937], [3.42, 7.42, 24.565], [3.747, 2.174, 22.752], [11.055, 10.376, 18.629], [8.997, 9.173, 22.753], [3.844, 0.483, 19.222], [3.421, 3.922, 24.566], [5.129, 7.323, 20.811], [10.111, 0.424, 23.04], [2.337, 3.933, 20.762], [6.573, 2.154, 20.459], [10.427, 0.425, 21.008], [4.86, 0.424, 23.04], [6.229, 0.427, 24.514], [1.026, 5.677, 22.558], [8.997, 2.174, 22.751], [6.228, 7.426, 24.516], [1.196, 9.362, 20.38], [1.026, 9.176, 22.557], [7.894, 5.528, 18.734], [5.116, 2.118, 19.176], [7.526, 5.672, 24.142], [6.276, 9.176, 22.558], [8.511, 2.743, 15.257], [9.392, 8.705, 15.326], [8.671, 3.922, 24.565], [1.153, 2.073, 20.471], [8.796, 6.446, 13.802], [3.634, 2.248, 16.645], [7.071, 0.519, 17.184], [1.952, 9.276, 16.442], [9.821, 0.79, 16.841], [7.444, 2.937, 18.409], [1.479, 4.658, 16.658], [7.616, 7.561, 20.226], [10.093, 4.496, 14.954], [2.839, 2.473, 15.568], [9.374, 8.341, 16.622], [8.94, 4.054, 15.471], [10.268, 2.165, 18.79], [9.771, 0.616, 14.25], [6.655, 9.603, 10.585], [8.327, 8.503, 17.538], [3.93, 7.44, 17.091], [6.939, 3.486, 13.566], [5.377, 5.801, 16.033], [7.141, 2.664, 14.848], [3.92, 0.961, 17.127], [10.345, 0.911, 18.062], [4.281, 4.122, 14.124], [6.97, 1.233, 14.186], [5.15, 0.388, 20.964], [7.522, 0.422, 19.946], [4.144, 6.459, 16.142]]}, "run_times": ["melt and quench of 2 cells with the learned potential PET-MAD, 64 runs (171 atoms): 2,115 to 7,243 s each on 4 vCPUs (AMD EPYC, Intel Xeon).", "r²SCAN relaxation, 126 runs (171 atoms): 145 to 894 s each on 16 vCPUs (AMD EPYC, Intel Xeon).", "HSE06 single point, 4 runs (171 atoms): 556 to 896 s each on 16 vCPUs (AMD EPYC, Intel Xeon)."]}